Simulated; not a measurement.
{"formula": "C8H16MnN6O8", "space_group": "P2_1/c", "property": "relaxed structure and formation energy", "method": {"name": "r²SCAN+rVV10", "program": "dft", "known_error": "On molecular and organic crystals with hydrogen in our tests, none with a Hubbard U, it put 14 formation energies 0.1 eV per atom below their measured enthalpies, and made volumes 5% too small, on average. Its competing phases and elements may have used any of our builds. Put on one zero, their energies agreed within 0.13 meV per atom in nine of ten, but about one magnetic run in fifty ended in another state."}, "notes": ["The hull is built from a list of measured and predicted phases of these elements, in the same method. Most of those were relaxed by a learned potential and then loosely by DFT, which in a few left the potential's cell as it was.", "In our tests the cohesive energies of 22 transition metals missed by 0.4 eV per atom on average, and a compound carries its elements' errors in proportion.", "The formation energy leaves out zero-point energy, which matters with so much hydrogen, and in our tests those of compounds rich in N–H bonds lay 0.06 to 0.19 eV per atom below their measured enthalpies.", "The cohesive energy is relative to free atoms, and not to free molecules.", "An organic compound can lie far above the hull and still keep, since its bonds change only over high barriers.", "The groups are judged by their atoms' distances, and leave out bonds to metals.", "A label such as C1 counts that element's sites, in the structure's order.", "The formation energy is relative to antiferromagnetic δ-Mn (lower in r²SCAN+rVV10 than its usual form), graphite, O₂ molecules, N₂ molecules and H₂ molecules.", "Our list of phases has no other structure of this formula, so none was compared.", "Without a U, the gap in r²SCAN+rVV10 of a compound with moments on an open d shell can be several times too narrow.", "r²SCAN+rVV10 can choose the wrong magnetic order, or give one to a crystal that really has none."], "caution": "Some of these results are doubtful; see the notes after them.", "structure": {"cell": {"a": 9.436, "b": 7.278, "c": 12.268, "beta": 115.56}, "sites": [["Mn", "2a", 0, 0, 0], ["C", "4e", 0.3597, 0.0734, 0.83], ["C", "4e", 0.3842, 0.7386, 0.8497], ["C", "4e", 0.3852, 0.0606, 0.1039], ["C", "4e", 0.4542, 0.5833, 0.3571], ["O", "4e", 0.0084, 0.0934, 0.17], ["O", "4e", 0.0548, 0.7231, 0.0803], ["O", "4e", 0.1974, 0.9934, 0.4845], ["O", "4e", 0.2371, 0.7231, 0.8162], ["N", "4e", 0.2502, 0.045, 0.0696], ["N", "4e", 0.2822, 0.2048, 0.8088], ["N", "4e", 0.4738, 0.5884, 0.877], ["H", "4e", 0.0846, 0.6465, 0.3265], ["H", "4e", 0.1001, 0.1667, 0.2215], ["H", "4e", 0.1151, 0.6458, 0.0478], ["H", "4e", 0.1223, 0.7398, 0.1673], ["H", "4e", 0.1159, 0.0885, 0.4523], ["H", "4e", 0.2004, 0.5677, 0.9143], ["H", "4e", 0.4184, 0.0339, 0.367], ["H", "4e", 0.4065, 0.0889, 0.5836]], "relaxed_in": "r²SCAN+rVV10", "before_relaxation": {"source": "a measured one from the Crystallography Open Database", "space_group": "P2_1/c", "cell": {"a": 9.516, "b": 7.43, "c": 12.827, "beta": 115.88}, "sites": [["Mn", "2a", 0, 0, 0], ["C", "4e", 0.3589, 0.0739, 0.83], ["C", "4e", 0.3825, 0.7466, 0.8493], ["C", "4e", 0.3861, 0.0597, 0.102], ["C", "4e", 0.4526, 0.5812, 0.3578], ["O", "4e", 0.0082, 0.1074, 0.159], ["O", "4e", 0.0547, 0.7324, 0.0828], ["O", "4e", 0.1936, 0.992, 0.4814], ["O", "4e", 0.2366, 0.7304, 0.8152], ["N", "4e", 0.2533, 0.0436, 0.0677], ["N", "4e", 0.2831, 0.2014, 0.8071], ["N", "4e", 0.471, 0.5989, 0.8768], ["H", "4e", 0.0796, 0.656, 0.332], ["H", "4e", 0.091, 0.175, 0.215], ["H", "4e", 0.104, 0.652, 0.05], ["H", "4e", 0.1158, 0.736, 0.1648], ["H", "4e", 0.119, 0.088, 0.449], ["H", "4e", 0.1978, 0.581, 0.9228], ["H", "4e", 0.4298, 0.009, 0.3698], ["H", "4e", 0.435, 0.104, 0.593]]}}, "values": {"formation_energy_eV_per_atom": -0.592, "energy_above_hull_meV_per_atom": 167, "cohesive_energy_eV_per_atom": 4.54, "band_gap_eV": 2.84, "gap_is_direct": false, "least_direct_gap_eV": 3.18, "density_g_per_cm3": 1.66, "volume_Å3_per_atom": 9.74, "magnetic_order": "ferromagnetic", "kind_of_order_is_decided_in_this_method": false, "net_moment_μB_per_formula_unit": 5.0, "covalent_groups_of_non_metals_per_formula_unit": {"C4H2N3O": 2, "H2O": 6}, "dimensions_of_bonding": 0, "is_polar": false, "nearest_neighbours_Å": {"O–H": 0.98, "N–H": 1.01, "C–N": 1.16, "C–O": 1.27, "C–C": 1.39, "Mn–N": 2.16}, "neighbours": {"Mn": "2 N at 2.16 Å and 4 O (2 at 2.16 and 2 at 2.20 Å) [MnN₂O₄ octahedron]", "C1 and C3": "1 N at 1.16 Å and 1 C at 1.39 to 1.40 Å (N–C–C 178 to 179°)", "C2": "1 O at 1.27 Å, 1 N at 1.33 Å and 1 C at 1.44 Å", "C4": "3 C (1 at 1.39, 1 at 1.40 and 1 at 1.44 Å)", "O1 and O2": "2 H at 0.98 to 1.00 Å (107 to 108° apart) and 1 Mn at 2.16 to 2.20 Å", "O3": "2 H at 0.98 Å (106° apart)", "O4": "1 C at 1.27 Å", "N1": "1 C at 1.16 Å and 1 Mn at 2.16 Å (C–N–Mn 176°)", "N2": "1 C at 1.16 Å", "N3": "2 H at 1.01 and 1.02 Å (118° apart) and 1 C at 1.33 Å", "H1, H5 and H6": "1 O at 0.98 Å, facing 1 O at 1.77 to 1.79 Å (O–H···O 163 to 171°)", "H2": "1 O at 0.98 Å, facing 1 N at 1.84 Å (O–H···N 174°)", "H3 and H4": "1 O at 0.99 to 1.00 Å, facing 1 O at 1.66 to 1.70 Å (O–H···O 174 to 178°)", "H7": "1 N at 1.01 Å, facing 1 N at 2.23 Å (N–H···N 169°)", "H8": "1 N at 1.02 Å, facing 1 O at 1.95 Å (N–H···O 156°)"}, "lowest_mixture_of_other_formulas": [{"formula": "NH4CH2O2N", "space_group": "Ibam", "share_of_atoms": 0.752, "formation_energy_eV_per_atom": -0.731, "structure_is_from": "the Materials Project"}, {"formula": "C", "share_of_atoms": 0.116}, {"formula": "MnCO3", "space_group": "R-3c", "share_of_atoms": 0.103, "formation_energy_eV_per_atom": -1.782, "structure_is_from": "the Materials Project"}, {"formula": "N2", "space_group": "P4_2/mnm", "share_of_atoms": 0.017, "formation_energy_eV_per_atom": -0.047, "structure_is_from": "the Materials Project"}, {"formula": "Mn3O4", "space_group": "I4_1/amd", "share_of_atoms": 0.012, "formation_energy_eV_per_atom": -2.125}], "energy_above_that_mixture_meV_per_atom": 167}, "measured": ["Measured at an unlisted temperature: a = 9.516 Å, b = 7.430 Å, c = 12.827 Å and β = 115.88° (Meng et al., Zeitschrift für Kristallographie - New Crystal Structures 218, 97, 2003; COD 8100292). The relaxed volume is 6.8% smaller. In the measured cell, the relaxed fractional coordinates put every atom but H within 0.18 Å of its measured place, and every H within 0.27 Å. A measured place of H is often rough, above all where it was found with X-rays, which hardly see H and put it too near the atom that it is bonded to."], "notes_on_the_results": {"notes": ["DFT reaches this structure both by itself and after a learned potential has taken the relaxation's first steps. No distortion of lower symmetry was looked for, except any that an order of spins or orbitals brings, so the crystal may be unstable against one.", "Its volume ends 7% smaller than in the measured structure from which it began. The calculation leaves out thermal and zero-point expansion.", "The strongest bonds, judged by their lengths, form separate MnC₈O₆N₆H₁₂ and H₂O groups, and the shortest contact between those is O–H at 1.66 Å. Between atoms other than H it is O–O at 2.65 Å.", "The magnetic order is undecided, since the lowest states are too close to rank with confidence. The spins lie 7.1 Å or more apart and hardly couple, so they would be paramagnetic at all but the lowest temperatures.", "The band gap runs from the top of the valence bands at the zone-boundary point k = (0.5, 0, 0) in the majority spin to the bottom of the conduction bands at Γ in the other. The least direct gap within one spin lies at the zone-boundary point k = (0.5, 0, 0). Here k is in the reciprocal axes of the conventional cell."]}, "run_times": {"relaxation_and_ground_state": ["The learned potential PET-OMat, first guess at the structure, which DFT may not use (78 atoms): 28 s on 4 vCPUs (AMD EPYC).", "r²SCAN+rVV10 single point, 14 runs (spin-polarised): from 9 s (78 atoms, 16 k-points, light settings) to 56 s (156 atoms, 6 k-points, light settings) on 16 vCPUs, summing to 5.0 min.", "r²SCAN+rVV10 relaxation, 4 runs (78 atoms, spin-polarised): from 32 s (60 k-points, 2 steps) to 50 s (12 k-points, 12 steps) on 16 vCPUs (AMD EPYC), summing to 2.7 min.", "r²SCAN+rVV10 single point with band energies, 2 runs (78 atoms, 60 k-points, spin-polarised): 50 s (bands at 59 k-points) and 72 s (bands at 42 k-points) on 16 vCPUs (AMD EPYC).", "Together these used 2.6 vCPU-hours."]}}